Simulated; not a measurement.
{"formula": "Na2Ca2(CO3)3", "space_group": "Amm2", "property": "band gap", "method": {"name": "HSE06, without phonons or spin–orbit coupling, but for the values that name the coupling", "program": "dft"}, "values": {"band_gap_eV": 6.66, "gap_type": "direct", "valence_top_at": "Γ", "conduction_bottom_at": "Γ", "least_direct_gap_eV": 6.66, "band_gap_with_spin_orbit_eV": 6.66}, "measured": ["Measured: optical gap 6.05 eV (powder, UV cutoff edge in diffuse reflectance)."], "structure": {"cell": {"a": 4.945, "b": 11.005, "c": 7.072}, "sites": [["Na", "2a", 0, 0, 0], ["Na", "2b", 0.5, 0, 0.3114], ["Ca", "4d", 0, 0.2162, 0.3846], ["C", "2a", 0, 0, 0.6123], ["C", "4e", 0.5, 0.2051, 0.0576], ["O", "2a", 0, 0, 0.4273], ["O", "4d", 0, 0.1018, 0.6992], ["O", "4e", 0.5, 0.1957, 0.4636], ["O", "8f", 0.2735, 0.1547, 0.1023]], "relaxed_in": "r²SCAN", "starting_structure": "a measured one from the Crystallography Open Database"}, "ground_state": {"method": "r²SCAN", "program": "dft", "energy_above_hull_meV_per_atom": 0, "band_gap_eV": 5.44, "magnetic_order": "none"}, "notes_on_the_results": {"notes": ["Spin–orbit coupling doesn't change the gap in r²SCAN on this structure, and so is taken not to change HSE06's."], "on_the_method": {"known_error": "In our tests on 19 crystals other than halides to which it gave over 6 eV, HSE06 missed the measured gap, mostly an edge of absorption, by 0.65 eV on average, and was usually too narrow."}}, "run_times": {"this_property": ["HSE06 single point with band energies (16 atoms, 36 k-points, bands at 4 k-points): 16 s on 16 vCPUs (AMD EPYC).", "r²SCAN+SOC single point with band energies (16 atoms, 48 k-points, with a search for the band edges over many further k-points): 29 s on 16 vCPUs (AMD EPYC).", "Together these used 12 vCPU-minutes.", "Of these, the runs added for a study of the band edges with spin–orbit coupling (methods run: r²SCAN+SOC) used 7.7 vCPU-minutes.", "A calculation may also rest on runs that weren't added for it."]}}